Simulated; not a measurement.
{"material": "amorphous SiO₂/largely crystalline HfO₂ with an oxide layer of Gd", "family": "dipole layers between amorphous silica and largely crystalline hafnia", "design": {"dopant": "Gd", "codopant": null, "share": 50}, "added_cations_1e14_per_cm2": {"Gd": 7.26}, "method": "Learned potentials made this structure. NEP89 quenched the two films, and PET-MAD relaxed them, and then, with every mass set to 25 u, melted the middle of the stack at 5000 K, held it at 3200 K for 4.5 ps, cooled it to 1400 K in 9 ps and then to 100 K, and relaxed it. r²SCAN in VASP at 420 eV (PAW, Γ point, dipole correction) then relaxed it for up to 12 steps, towards 0.12 eV/Å. Atoms tagged 0 stayed where the potentials put them, and those tagged 2 moved as one body. A threshold shift is the vacuum step of a blank, which is the same stack with a layer of HfO₂, less this stack's. The learned potential is poor for open 4f shells, so it melted Y in place of Gd, and only the DFT relaxation tells the two apart. There Gd is trivalent, with its 4f electrons held in the core, so their levels are left out of the gap. Our DFT code has no PAW file of Eu, Gd or Yb with 4f in the core, so VASP calculated these cells. The undoped ones are our DFT code's.", "check_against_measurements": "This method missed its check: for six elements, differences between mean shifts were 0.32 V off, where 0.25 was allowed and predicting no change gives 0.44. That supports a large change's direction, and not its size. The other quantities are unchecked. Measured with Gd alone, in other stacks: about −0.35 V from a cap of unknown dose, though +0.11 V without the gate's silicon overlayer (Caraveo-Frescas et al., Applied Physics Letters, 2012).", "limits": "There is no silicon channel, gate metal or fixed charge, and the layer was put at the interface by hand. The potentials have no explicit long-range electrostatics. PET-MAD's energies favour large dipoles more than r²SCAN's do, so it probably exaggerates differences between layers. The slab's free faces can set its gap. The melt's height is fixed by an assumed volume for each oxide, which the added thickness mostly repeats.", "note": "This is one small glass. Its step scatters from glass to glass by 0.6 to 1.2 V, depending on the layer, so only the mean of many is a prediction. A state's shares are of its weight inside VASP's PAW spheres, and another division would give other shares.", "zero_of_the_shifts": "The blank only adds HfO₂ to HfO₂, which should shift nothing, yet its vacuum step lies 0.26 ± 0.05 V from that of the stack with no layer, for an unknown cause. So the zero of these shifts is unsure by about that much, and those from the blank were mostly more negative than the measured ones.", "threshold_shift_of_all_cells_V": {"mean": -0.396, "standard_error": 0.07, "cells": 127, "mean_from_the_stack_with_no_layer": -0.132}, "r2SCAN": {"vacuum_step_hafnia_less_silica_eV": -1.241, "slab_gap_eV": 4.121, "highest_filled_state_shares": {"O": 0.94, "Si": 0.0, "Hf": 0.03, "Gd": 0.03}, "lowest_empty_state_shares": {"O": 0.14, "Si": 0.0, "Hf": 0.84, "Gd": 0.02}, "threshold_shift_V": 0.507, "largest_force_left_eV_per_angstrom": 0.078, "dopants": {"Gd": {"effective_coordination_number": 5.68, "oxygen_bond_angstrom": 2.321, "share_of_its_oxygens_on_Si": 0.5, "share_of_its_oxygens_on_Hf": 0.5}}, "Si_O_Si_bridges": 42, "oxygens_on_one_Si": 12, "O_O_bonds": 0}, "structure_from_the_learned_potentials": {"cell_angstrom": [10.5, 10.5, 29.0], "elements": "O O Si O O O O O O O Si O O O Si Si O O Si Si O O Si Si O O Si O Si Si O Si Si Si Si Si O Si Si O Si O Si O O O O O Si O O O O O O Si O O O O O O O Si O O Si O O O O O O Hf Hf Hf O O O Hf O O O O O Hf O O O Hf Hf Hf O O O Hf O O O O O Hf O O O O O O O Hf O O O O Hf O Hf O O Hf Hf O O O Hf O O O O O Hf O Hf Hf Hf Hf O Hf O O O Hf O Hf Gd O O Gd O O Gd Gd O O O O O Gd Gd O Gd O Gd O", "tags": "10100010110100101111011010000011100011111111101011110000100000100001011122112221211122111112122221211212212122121111121221112222222111121112222111111111111111111111", "positions_angstrom": [[8.469, 8.868, 9.889], [10.096, 2.97, 5.963], [1.111, 9.752, 11.086], [10.276, 7.886, 8.086], [8.275, 9.634, 7.443], [0.673, 5.413, 7.205], [8.285, 4.837, 10.345], [6.567, 9.819, 5.298], [1.208, 6.112, 9.572], [8.787, 0.351, 11.697], [7.968, 6.648, 6.312], [8.224, 7.284, 16.56], [10.433, 0.871, 7.508], [6.603, 4.826, 8.304], [7.833, 6.058, 15.542], [10.237, 1.318, 5.953], [3.309, 0.488, 13.385], [6.643, 3.72, 13.371], [5.326, 4.038, 12.555], [2.324, 5.421, 10.511], [8.426, 7.992, 5.456], [0.877, 0.679, 11.865], [4.354, 1.123, 12.313], [3.906, 7.888, 7.862], [3.538, 6.477, 10.667], [9.047, 0.356, 5.329], [1.273, 0.52, 8.339], [5.052, 3.951, 6.483], [8.095, 9.594, 5.83], [8.754, 8.41, 8.395], [4.347, 2.717, 12.776], [3.796, 8.061, 10.901], [3.22, 2.412, 9.684], [2.573, 0.771, 5.799], [4.541, 2.48, 6.933], [5.128, 10.182, 5.963], [2.453, 8.924, 11.49], [9.936, 1.485, 12.012], [8.86, 9.212, 11.42], [9.27, 5.317, 15.21], [6.808, 4.266, 9.829], [4.711, 8.289, 12.189], [2.509, 5.122, 13.373], [2.88, 3.945, 10.111], [1.706, 5.29, 11.986], [2.347, 10.496, 7.234], [5.818, 0.505, 12.629], [4.578, 6.407, 7.713], [8.953, 3.409, 9.818], [9.916, 2.615, 10.834], [5.631, 4.363, 10.962], [7.44, 2.733, 9.671], [7.896, 7.128, 7.881], [5.435, 1.147, 6.645], [3.135, 2.264, 6.137], [9.962, 4.317, 6.925], [7.997, 8.446, 12.464], [4.354, 2.448, 8.54], [2.32, 7.533, 7.623], [6.473, 6.124, 5.955], [8.878, 5.3, 6.202], [1.109, 0.936, 5.118], [4.108, 8.546, 9.369], [0.96, 6.769, 8.099], [9.624, 3.639, 8.372], [4.681, 8.892, 6.848], [5.628, 5.337, 7.106], [1.84, 1.844, 9.064], [3.78, 10.468, 5.039], [10.431, 8.786, 11.588], [1.9, 3.79, 14.033], [1.038, 9.929, 9.489], [5.8, 5.722, 21.95], [7.055, 2.22, 23.532], [8.706, 7.764, 18.392], [5.433, 2.303, 19.652], [8.523, 5.725, 22.137], [5.801, 2.221, 21.949], [5.763, 0.472, 23.906], [3.424, 7.449, 18.549], [5.761, 7.477, 23.906], [9.76, 0.43, 20.407], [1.203, 8.675, 15.612], [7.167, 10.31, 15.47], [0.508, 3.973, 23.898], [9.639, 7.473, 22.425], [1.28, 0.695, 18.862], [9.998, 7.599, 20.206], [4.774, 5.785, 18.171], [6.038, 3.218, 16.812], [8.353, 0.67, 17.236], [7.057, 9.219, 23.532], [4.808, 8.927, 18.137], [3.275, 2.224, 22.146], [5.804, 9.218, 21.948], [9.638, 3.973, 22.424], [0.509, 0.472, 23.899], [6.662, 3.834, 18.917], [8.525, 9.222, 22.138], [4.57, 4.018, 20.391], [5.367, 1.872, 15.401], [4.387, 7.476, 22.436], [9.909, 9.427, 18.001], [8.205, 7.471, 23.955], [2.95, 3.973, 23.958], [4.622, 7.48, 20.296], [5.762, 3.975, 23.907], [2.352, 5.954, 19.389], [8.202, 3.973, 23.95], [1.8, 9.222, 23.531], [2.908, 0.453, 16.144], [0.508, 7.473, 23.899], [2.838, 6.458, 16.863], [6.405, 1.381, 17.904], [5.905, 5.517, 19.764], [4.971, 0.388, 20.239], [0.103, 2.224, 19.669], [0.551, 5.717, 21.942], [10.3, 0.942, 16.169], [1.801, 5.721, 23.53], [7.057, 5.723, 23.531], [1.918, 8.748, 18.538], [7.498, 9.578, 18.558], [6.755, 5.048, 16.273], [9.638, 0.474, 22.426], [3.273, 9.225, 22.146], [2.949, 0.474, 23.961], [3.274, 5.724, 22.144], [0.548, 2.221, 21.944], [8.204, 0.472, 23.953], [4.389, 0.474, 22.437], [7.148, 7.163, 19.552], [1.201, 10.235, 16.924], [0.502, 9.476, 19.816], [5.946, 9.108, 19.771], [4.39, 3.975, 22.434], [9.716, 4.028, 20.348], [2.897, 4.416, 17.845], [4.176, 4.111, 16.052], [0.55, 9.218, 21.944], [8.521, 2.222, 22.137], [1.802, 2.222, 23.53], [2.947, 7.473, 23.959], [0.449, 5.521, 19.763], [0.758, 6.435, 16.027], [4.233, 5.123, 13.235], [1.321, 4.19, 16.561], [2.768, 8.872, 14.038], [9.214, 2.056, 18.331], [4.577, 8.536, 15.144], [7.241, 1.682, 13.987], [5.144, 10.37, 16.485], [3.766, 1.329, 10.792], [4.203, 2.757, 18.13], [9.561, 2.108, 13.461], [6.774, 6.749, 14.497], [2.364, 6.499, 14.236], [6.33, 8.771, 13.627], [4.753, 6.157, 15.496], [1.44, 3.677, 19.144], [3.272, 2.317, 14.915], [10.205, 6.274, 18.05], [10.075, 3.147, 15.461], [7.952, 2.473, 15.987]]}, "structure_after_r2SCAN": {"cell_angstrom": [10.5, 10.5, 29.0], "elements": "O O Si O O O O O O O Si O O O Si Si O O Si Si O O Si Si O O Si O Si Si O Si Si Si Si Si O Si Si O Si O Si O O O O O Si O O O O O O Si O O O O O O O Si O O Si O O O O O O Hf Hf Hf O O O Hf O O O O O Hf O O O Hf Hf Hf O O O Hf O O O O O Hf O O O O O O O Hf O O O O Hf O Hf O O Hf Hf O O O Hf O O O O O Hf O Hf Hf Hf Hf O Hf O O O Hf O Hf Gd O O Gd O O Gd Gd O O O O O Gd Gd O Gd O Gd O", "tags": "10100010110100101111011010000011100011111111101011110000100000100001011122112221211122111112122221211212212122121111121221112222222111121112222111111111111111111111", "positions_angstrom": [[8.488, 8.878, 9.888], [10.096, 2.97, 5.963], [1.146, 9.734, 11.067], [10.276, 7.886, 8.086], [8.275, 9.634, 7.443], [0.673, 5.413, 7.205], [8.298, 4.816, 10.346], [6.567, 9.819, 5.298], [1.185, 6.11, 9.563], [8.816, 0.296, 11.744], [7.968, 6.648, 6.312], [8.253, 7.272, 16.44], [10.433, 0.871, 7.508], [6.603, 4.826, 8.304], [7.831, 6.034, 15.44], [10.237, 1.318, 5.953], [3.328, 0.492, 13.324], [6.612, 3.759, 13.354], [5.306, 4.052, 12.51], [2.307, 5.418, 10.484], [8.426, 7.992, 5.456], [0.905, 0.659, 11.845], [4.357, 1.125, 12.249], [3.906, 7.888, 7.862], [3.521, 6.473, 10.631], [9.047, 0.356, 5.329], [1.273, 0.52, 8.339], [5.052, 3.951, 6.483], [8.095, 9.594, 5.83], [8.754, 8.41, 8.395], [4.349, 2.718, 12.706], [3.813, 8.047, 10.875], [3.202, 2.417, 9.661], [2.573, 0.771, 5.799], [4.541, 2.48, 6.933], [5.128, 10.182, 5.963], [2.491, 8.918, 11.468], [9.964, 1.454, 11.992], [8.905, 9.16, 11.424], [9.251, 5.276, 15.112], [6.816, 4.267, 9.82], [4.76, 8.26, 12.133], [2.483, 5.134, 13.324], [2.871, 3.946, 10.097], [1.667, 5.3, 11.946], [2.347, 10.496, 7.234], [5.824, 0.506, 12.523], [4.578, 6.407, 7.713], [8.951, 3.385, 9.806], [9.909, 2.552, 10.79], [5.627, 4.382, 10.926], [7.43, 2.725, 9.658], [7.896, 7.128, 7.881], [5.435, 1.147, 6.645], [3.135, 2.264, 6.137], [9.962, 4.317, 6.925], [8.079, 8.347, 12.459], [4.354, 2.448, 8.54], [2.32, 7.533, 7.623], [6.473, 6.124, 5.955], [8.878, 5.3, 6.202], [1.109, 0.936, 5.118], [4.123, 8.552, 9.355], [0.96, 6.769, 8.099], [9.624, 3.639, 8.372], [4.681, 8.892, 6.848], [5.628, 5.337, 7.106], [1.82, 1.862, 9.041], [3.78, 10.468, 5.039], [10.48, 8.756, 11.569], [1.869, 3.808, 13.985], [1.057, 9.917, 9.476], [5.802, 5.716, 21.792], [7.056, 2.214, 23.374], [8.691, 7.749, 18.282], [5.41, 2.281, 19.514], [8.525, 5.718, 21.979], [5.802, 2.215, 21.792], [5.764, 0.466, 23.748], [3.377, 7.434, 18.438], [5.763, 7.471, 23.748], [9.748, 0.44, 20.252], [1.136, 8.64, 15.542], [7.208, 10.328, 15.418], [0.509, 3.967, 23.74], [9.641, 7.467, 22.267], [1.26, 0.674, 18.724], [9.96, 7.607, 20.075], [4.756, 5.812, 18.046], [6.068, 3.211, 16.711], [8.339, 0.642, 17.126], [7.058, 9.213, 23.374], [4.762, 8.895, 18.052], [3.277, 2.217, 21.988], [5.805, 9.212, 21.79], [9.639, 3.967, 22.266], [0.51, 0.466, 23.741], [6.622, 3.839, 18.775], [8.526, 9.216, 21.98], [4.555, 4.017, 20.234], [5.365, 1.861, 15.319], [4.389, 7.469, 22.278], [9.87, 9.406, 17.895], [8.206, 7.465, 23.797], [2.951, 3.967, 23.8], [4.603, 7.456, 20.168], [5.763, 3.969, 23.749], [2.338, 5.944, 19.288], [8.204, 3.967, 23.792], [1.801, 9.216, 23.373], [2.854, 0.35, 16.0], [0.509, 7.466, 23.741], [2.794, 6.435, 16.783], [6.439, 1.398, 17.835], [5.879, 5.513, 19.626], [4.961, 0.37, 20.095], [0.105, 2.222, 19.522], [0.552, 5.711, 21.784], [10.244, 0.849, 16.034], [1.803, 5.714, 23.372], [7.058, 5.717, 23.373], [1.875, 8.729, 18.42], [7.454, 9.558, 18.422], [6.764, 5.045, 16.204], [9.64, 0.468, 22.268], [3.274, 9.219, 21.988], [2.95, 0.467, 23.803], [3.275, 5.718, 21.986], [0.549, 2.215, 21.786], [8.206, 0.465, 23.795], [4.39, 0.468, 22.279], [7.118, 7.153, 19.41], [1.147, 10.194, 16.822], [0.474, 9.471, 19.686], [5.922, 9.068, 19.645], [4.391, 3.969, 22.276], [9.705, 4.006, 20.201], [2.91, 4.403, 17.783], [4.195, 4.103, 16.001], [0.551, 9.212, 21.786], [8.522, 2.216, 21.979], [1.803, 2.216, 23.372], [2.949, 7.467, 23.801], [0.447, 5.492, 19.644], [0.702, 6.44, 15.924], [4.196, 5.118, 13.169], [1.36, 4.118, 16.526], [2.75, 8.907, 14.021], [9.3, 2.091, 18.106], [4.594, 8.539, 15.094], [7.261, 1.691, 13.878], [5.132, 10.359, 16.428], [3.734, 1.313, 10.747], [4.174, 2.697, 18.008], [9.597, 2.117, 13.416], [6.775, 6.721, 14.4], [2.371, 6.514, 14.175], [6.368, 8.773, 13.57], [4.745, 6.164, 15.434], [1.462, 3.67, 19.093], [3.243, 2.319, 14.892], [10.174, 6.247, 17.963], [10.075, 3.12, 15.462], [7.915, 2.47, 15.91]]}, "run_times": ["melt and quench of 2 cells with the learned potential PET-MAD, 64 runs (164 atoms): 2,354 to 4,982 s each on 4 vCPUs (AMD EPYC, Intel Xeon).", "r²SCAN relaxation in VASP, 128 runs (164 atoms): 1,077 to 14,718 s each on 16 vCPUs (AMD EPYC, Intel Xeon).", "HSE06 single point in VASP, 4 runs (164 atoms): 1,086 to 1,858 s each on 16 vCPUs (AMD EPYC)."]}